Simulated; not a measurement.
{"formula": "BaRhPdAl5", "space_group": "Imm2", "property": "optical response and colour of a metal", "method": {"name": "r²SCAN", "program": "dft", "known_error": "In our tests on 21 metals, its reflectance near 633 nm missed the measured one by 4 percentage points in the median, but by 19 to 28 in copper, TiN and AuAl₂, and in an earlier test by 38 in VN."}, "notes": ["The spectrum is that of independent particles, without local fields or spin–orbit coupling. The free electrons' damping isn't calculated, but taken as 0.1 eV. The transitions between bands are smeared by 0.1 eV, and their lifetimes, which would smooth peaks and dips, are left out.", "A reflectance is a flat surface's at normal incidence, and the colour is that of its mirror reflection in daylight. They and ε are means over polarisations. The film is free-standing and has that mean ε, and the sunlight is AM1.5G. The sphere is far smaller than the wavelength, and a value for a range is a mean over photon energy. The dip is the lowest clear local minimum from 390 to 750 nm, and its place is only rough.", "The lowest plasmon is taken as the first energy at which ε₁ rises through zero with an ε₂ under 2, or under 5 if that zero is sharp. The strongest peak of energy loss can lie far higher. Over 8 eV ε₁ often grazes zero, so the plasmon can be many eV wide, and another zero could have counted. Its energy hasn't been tested against measurement."], "values": {"unscreened_plasma_energy_of_free_electrons_eV": 4.69, "least_unscreened_plasma_energy_over_polarisations_eV": 3.46, "polarisation_of_plasmon_and_onset": "along a", "lowest_plasmon_eV": 12.77, "interband_onset_eV": null, "reflectance_percent": {"450 nm": 47, "550 nm": 50, "633 nm": 59, "650 nm": 61}, "permittivity_at_633_nm": {"ε1": -5.8, "ε2": 12}, "dip_in_reflectance": {"wavelength_nm": 390, "reflectance_percent": 41}, "interband_ε2": {"0.5 eV": 60, "0.75 eV": 40, "1 eV": 38, "1.25 eV": 25, "1.5 eV": 21, "2 eV": 12, "3 eV": 8.7, "5 eV": 6.1}, "plasmonic_quality_−ε1/ε2_at_633_nm": 0.47, "colour_CIELAB": {"L*": 77, "a*": 4, "b*": 5, "C*": 6}, "sunlight_absorbed_by_an_opaque_piece_percent": 38, "daylight_through_a_10_nm_film_percent": 35, "width_of_hyperbolic_range_eV": 0.0, "absorption_of_a_small_sphere_in_water_um2_per_um3": {"400 to 700 nm": 24, "700 to 1350 nm": 5.1}, "mean_interband_ε2_from_800_to_2500_nm": 35}, "structure": {"cell": {"a": 4.194, "b": 7.326, "c": 10.31}, "sites": [["Ba", "2a", 0, 0, 0], ["Rh", "2b", 0, 0.5, 0.2267], ["Pd", "2b", 0, 0.5, 0.7689], ["Al", "2b", 0, 0.5, 0.9997], ["Al", "4d", 0, 0.1836, 0.6657], ["Al", "4d", 0, 0.1902, 0.3343]], "relaxed_in": "r²SCAN", "starting_structure": "a calculated one from the Open Quantum Materials Database"}, "ground_state": {"method": "r²SCAN", "program": "dft", "energy_above_hull_meV_per_atom": 23, "magnetic_order": "none"}, "notes_on_the_results": {"notes": ["The free electrons' plasma energy is 4.69 eV (5.7 along a, 3.5 along b and 4.6 along c). The plasmon is given for light polarised along a, where the crystal conducts best. That polarisation's ε₁ first rises through zero at 3.14 eV, but with an ε₂ of 9.1 that is too damped to count as a plasmon. The lowest zero that is sharp, or has little loss, is the plasmon at 12.77 eV.", "For light polarised along a, the ε₂ of the transitions between bands is already over 1 at 0.3 eV, the lowest energy that is looked at, so no onset is given. A clear window, in which it stays under 1 just above the plasmon, is looked for only where the plasmon lies under 5 eV.", "At 633 nm, depending on the polarisation, it reflects 64% along a, 58% along b and 55% along c, a contrast of 8 points by the unrounded values.", "The absorption of a small sphere of it in water has no strong, clear peak between 0.5 and 5 eV, but rises to 85 μm² per μm³ by 5 eV. The sphere's plasmon needs ε₁ near −3.5 and a small ε₂.", "From 2.90 eV to 3.71 eV, ε₁ is negative for one polarisation and positive for another. But to count as hyperbolic it has to be larger in size than ε₂ in both, and no such range is 0.05 eV wide. Within that stretch it comes nearest at 3.10 eV, where ε is −0.18 + 9.0i along a, 2.0 + 9.0i along b and −1.9 + 8.6i along c."]}, "run_times": {"this_property": ["r²SCAN single point with independent-particle optics (8 atoms, 432 k-points, 216-point k-mesh for the optics, 93 bands, k·p interpolation between the k-points): 85 s on 4 vCPUs (AMD EPYC)."]}}